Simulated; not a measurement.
{"formula": "Ru2Ge3", "space_group": "Pbcn", "property": "point defect", "of": {"defect": "Ga on Ge's site", "site": ["Ge", "8d", 0.1749, 0.0666, 0.5878]}, "method": {"name": "HSE06 supercell at one k-point, with the atoms relaxed from where r²SCAN left them after a search in PBEsol, and corrected for its size, with r²SCAN's changes of energy in a larger supercell of 160 atoms", "program": "VASP 6.6.1, with our DFT code for the band gap and the permittivities, and pydefect 0.10.1 for the correction", "known_error": "Only two deep acceptors' levels were checked, which were 0.06 and 0.13 eV deeper than measured; those tests had no larger supercell and no relaxation in the hybrid."}, "notes": ["This method can miss carriers that trap themselves on low-spin Co in its oxides, so it may miss one on Ru here, and a shallow level may in truth be deep.", "Only the nearest neighbours are listed, so longer bonds may be left out. An element's sites are numbered in the order in which the structure lists them.", "A shallow level's depth isn't the hybrid's own, since the model takes its mass and permittivity from the study in r²SCAN.", "The remaining notes are on the crystal's structure and ground state.", "In an intermetallic compound, boride, carbide or silicide of a transition metal, the gap in r²SCAN can be too wide as well as too narrow."], "caution": "Some of these results are doubtful; see the notes after them.", "structure": {"cell": {"a": 11.462, "b": 9.248, "c": 5.726}, "sites": [["Ru", "4c", 0, 0.0434, 0.25], ["Ru", "4c", 0, 0.5741, 0.25], ["Ru", "8d", 0.2462, 0.1877, 0.2414], ["Ge", "8d", 0.074, 0.2158, 0.9591], ["Ge", "8d", 0.1344, 0.3989, 0.4025], ["Ge", "8d", 0.1749, 0.0666, 0.5878]], "relaxed_in": "r²SCAN", "starting_structure": "a calculated one from the Materials Project"}, "values": {"host_band_gap_eV": 0.87, "stable_charges": [0, -1], "transition_levels": [{"charges": "0/-1", "above_valence_band_eV": 0.0, "below_conduction_band_eV": 0.87, "kind": "shallow acceptor"}]}, "ground_state": {"method": "r²SCAN", "program": "our DFT code", "energy_above_hull_meV_per_atom": 0, "magnetic_order": "none"}, "notes_on_the_results": {"notes": ["Charges from +1 to −1 were calculated, in a supercell of 80 atoms whose images lie 10.9 Å apart. There, at one mean-value k-point, away from Γ, VASP relaxed 50 defect structures with PBEsol, and then, with r²SCAN, the best at each charge that the defect held. A relaxation stops, often at its first step in the second functional, once it is predicted to gain under 4 meV more in the first or 8 meV in the second, and that gain is counted. One that runs out of steps may have up to 50 meV left. The size correction (after Kumagai and Oba) uses a static permittivity of 57 to 106 by axis, from our DFT code's perturbation theory with r²SCAN. That functional gives this crystal a direct gap of only 0.53 eV, so the permittivity is a rough one, from a coarse k-mesh that avoids the points of high symmetry. Each of three sites of Ge had its own search through the charges. The numbers here are for the site Ge3, on which the defect costs least in r²SCAN, to within 0.05 eV, at a charge of −1.", "VASP then relaxed the perfect cell and two of the defect's structures in HSE06, on the same lattice. The perfect cell's atoms moved by up to 0.01 Å, which gained 0.01 eV, and the defect's structures were given the same moves beforehand. The valence-band top is the perfect cell's highest level, moved by r²SCAN's step from its k-point to the true top, and the gap of 0.9 eV is HSE06's by our DFT code.", "With r²SCAN, VASP also relaxed the states that are stable or nearly so in a larger supercell, of 160 atoms whose images lie 14.7 Å apart, and corrected them likewise. That changed their energies by −0.01 eV at −1. HSE06 wasn't run in that cell, and its energies at those charges are given the same changes.", "As the Fermi level rises through the gap, the defect's charge goes from 0 to −1. (0/−1) is shallow: no deeper state of its hole was found, and a hydrogen-like model with a calculated band mass of 0.26 free-electron masses binds it by under 0.01 eV. No positive state was found to be stable in the gap.", "Counting from the valence-band top, the study from r²SCAN's energies, in the same gap, has (0/−1) shallow, under 0.01 eV from the valence-band top by a hydrogen-like model.", "At a charge of −1, it has 5 Ru at 2.45 to 2.80 Å and 4 Ge at 2.75 to 2.93 Å, where Ge had 5 Ru at 2.42 to 2.79 Å and 4 Ge at 2.78 to 2.95 Å.", "In HSE06 some of the charge is in a band at a charge of 0, so that state is left out.", "The defect's own relaxation in HSE06 gained 0.01 eV at −1.", "The levels on the other sites are only for information, and are from r²SCAN's energies in the first supercell, counted from HSE06's valence-band top. On Ge2 it costs 0.11 eV more in mid-gap, and has (0/−1) shallow, under 0.01 eV from the valence-band top by a hydrogen-like model. On Ge1 it costs 0.12 eV more in mid-gap, and has (0/−1) shallow, under 0.01 eV from the valence-band top by a hydrogen-like model.", "These further numbers aren't settled. A state at a charge of 0 isn't counted, since some of the charge is in a band. If it is counted, then by HSE06's own states, at 0 and −1, (0/−1) lies 0.26 eV inside the valence band. The energy of so spread a hole depends on the cell. At its one k-point, the perfect crystal's highest filled level lies 0.45 eV below the valence-band top, and the hole gains up to 0.11 eV by exchange with itself."]}, "run_times": {"this_property": ["Our DFT code, r²SCAN single point (40 atoms, 16 k-points): 32 s on 4 vCPUs (AMD EPYC).", "Our DFT code, HSE06 single point with band energies (40 atoms, 16 k-points, bands at 4 k-points): 6.2 min on 32 vCPUs (AMD EPYC).", "Our DFT code, r²SCAN single point with band energies (40 atoms, 32 k-points, bands at 4 k-points): 18 s on 16 vCPUs (AMD EPYC).", "Our DFT code, r²SCAN DFPT permittivity and Born charges with their ground state (40 atoms, 16 k-points): 25 min on 16 vCPUs (AMD EPYC).", "Our DFT code, r²SCAN DFPT Γ-point phonons with their ground state (40 atoms, 16 k-points): 6.5 h on 16 vCPUs (AMD EPYC).", "pydefect, finite-size charge corrections, 49 runs: 2 to 3 s each on 4 vCPUs, summing to 1.8 min.", "Its runs, timed or not, include those on the perfect crystal, and the semilocal search for the defect's structures."]}}